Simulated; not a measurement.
{"formula": "LaC2", "space_group": "I4/mmm", "property": "relaxed structure and ground state", "method": {"name": "optB86b-vdW", "program": "VASP 6.6.1", "in_general": "The crystal is relaxed with density functional theory in VASP, a plane-wave PAW code, using optB86b-vdW, a nonlocal van der Waals functional, with spin. DFT starts from a learned potential's guess (PET-MAD or PET-OMat) where that lies near the starting structure, and from the starting structure too where the guess goes far. A few collinear magnetic orders are tried wherever a moment survives, and the relaxation keeps the starting symmetry unless such an order lowers it. All this is at 0 K, for perfectly ordered crystals, without zero-point energy, spin–orbit coupling or a Hubbard U. VASP gives the energies, forces and stresses, and our own optimiser moves the atoms and the cell, with the stress corrected for the finite cutoff."}, "values": {"volume_Å3_per_atom": 16.77, "density_g_per_cm3": 5.38, "formation_energy_eV_per_atom": -0.246, "band_gap_eV": 0.0, "magnetic_order": "none"}, "structure": {"cell": {"a": 3.916, "c": 6.56}, "sites": [["La", "2a", 0, 0, 0], ["C", "4e", 0, 0, 0.4012]], "relaxed_in": "optB86b-vdW", "starting_structure": "a measured one from the Crystallography Open Database", "before_relaxation": {"space_group": "I4/mmm", "cell": {"a": 3.934, "c": 6.572}, "sites": [["La", "2a", 0, 0, 0], ["C", "4e", 0, 0, 0.403]]}}, "measured": ["Measured at an unlisted temperature: a = 3.934 Å and c = 6.572 Å (Atoji et al., Journal of the American Chemical Society 80, 1804, 1958; COD 4124622). The relaxed volume is 1.1% smaller. In the measured cell, the relaxed fractional coordinates put every atom within 0.02 Å of its measured place."], "notes_on_the_results": {"notes": ["Relaxed LaC₂: space group I4/mmm, 3 atoms in the primitive cell, 16.77 Å³ per atom, 5.38 g/cm³", "Neighbours: La has 10 C (2 at 2.63 and 8 at 2.84 Å) and 4 La at 3.92 Å. C has 1 C at 1.30 Å and 5 La (1 at 2.63 and 4 at 2.84 Å).", "Formation energy: −0.246 eV per atom, from double hcp La (space group P6_3/mmc) and graphite (space group P6_3/mmc).", "Magnetism: no moments. No lower state came from starting with parallel spins.", "Band gap (optB86b-vdW): none, so it is a metal. The density of states at the Fermi level, averaged over about 0.1 eV, is 0.35 per eV per atom."]}, "run_times": {"this_calculation": ["VASP, optB86b-vdW single point, 3 runs (3 atoms, light settings): from 12 s (5×5×5 k-mesh, spin-polarised) to 33 s (432 k-points) on 16 vCPUs (AMD EPYC), summing to 67 s.", "The learned potential PET-OMat, finite-difference Hessian to precondition DFT's relaxation, 2 runs (3 atoms): 9 s each on 4 vCPUs (Intel Xeon).", "VASP, optB86b-vdW relaxation, 2 runs (3 atoms): 61 s (432 k-points, 4 steps) and 1.9 min (2,304 k-points, 3 steps) on 16 vCPUs (AMD EPYC).", "VASP, optB86b-vdW single point with band energies (3 atoms, 800 k-points, bands at 187 k-points): 29 s on 16 vCPUs (AMD EPYC).", "Together these used 73 vCPU-minutes."]}}